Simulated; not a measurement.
{"formula": "Co3Sn2S2", "space_group": "R-3m", "property": "relaxed structure and ground state", "method": {"name": "r²SCAN+D4", "program": "dft", "in_general": "The crystal is relaxed with density functional theory in a plane-wave PAW code, using r²SCAN+D4, with spin. That is r²SCAN, a meta-GGA functional, with the D4 correction for dispersion forces. DFT starts from a learned potential's guess (PET-MAD or PET-OMat) where that lies near the starting structure, and from the starting structure too where the guess goes far. A few collinear magnetic orders are tried wherever a moment survives, and the relaxation keeps the starting symmetry unless such an order lowers it. All this is at 0 K, for perfectly ordered crystals, without zero-point energy, spin–orbit coupling or a Hubbard U. D4 adds an attraction between pairs of atoms, whose strength goes by their elements, their numbers of neighbours and their estimated charges, and a term for triples. For many elements the pairs' strength can change abruptly with the number of neighbours, which put steps of up to 40 meV per atom in the energies of their measured crystals as we scaled the cells. Such steps turned up with Be, Na, Mg, K, Ca, Cr, Mn, Fe, Co, Ni, Rb, Sr, Tc, Ru, Pd, In, Sn, Cs, Ba, Eu, Re, Os, Tl and Pb, though seldom with some of them. Smaller ones, of up to about 7 meV per atom, also turned up with some of the other elements, most often Mo and W.", "caveats": ["The ground state's runs didn't search the filling of the open d or f shell, so a state of lower energy, perhaps with a gap, may have been missed."]}, "notes": ["The dispersion term of r²SCAN+D4 can change abruptly with an atom's number of neighbours. As we scaled measured crystals' cells, this put steps of up to 9 meV per atom in the energies of some with Co, and of up to 7 meV per atom in the energies of some with Sn. We didn't check this crystal or its elements' references for such a step. One could make its cell and energy wrong."], "values": {"volume_Å3_per_atom": 15.24, "density_g_per_cm3": 7.45, "formation_energy_eV_per_atom": -0.321, "band_gap_eV": 0.0, "magnetic_order": "ferromagnetic", "net_spin_moment_μB_per_formula_unit": 1.0, "largest_atomic_spin_moment_μB": 0.43}, "structure": {"cell": {"a": 5.338, "c": 12.964}, "sites": [["Co", "9d", 0.5, 0, 0.5], ["Sn", "3a", 0, 0, 0], ["Sn", "3b", 0, 0, 0.5], ["S", "6c", 0, 0, 0.281]], "relaxed_in": "r²SCAN+D4", "starting_structure": "a measured one from the Crystallography Open Database", "before_relaxation": {"space_group": "R-3m", "cell": {"a": 5.357, "c": 13.127}, "sites": [["Co", "9d", 0.5, 0, 0.5], ["Sn", "3a", 0, 0, 0], ["Sn", "3b", 0, 0, 0.5], ["S", "6c", 0, 0, 0.283]]}}, "measured": ["Measured at an unlisted temperature: a = 5.357 Å and c = 13.127 Å (Solid State Sciences 11, 513, 2009; COD 1528948). The relaxed volume is 1.9% smaller. In the measured cell, the relaxed fractional coordinates put every atom within 0.03 Å of its measured place."], "notes_on_the_results": {"notes": ["Relaxed Co₃Sn₂S₂: space group R-3m, 7 atoms in the primitive cell, 15.24 Å³ per atom, 7.45 g/cm³", "Neighbours: Co has 2 S at 2.14 Å (180° apart), 4 Sn (2 at 2.65 and 2 at 2.67 Å) and 4 Co at 2.67 Å. Sn1 has 6 Co at 2.65 Å and 6 S at 3.16 Å [2 more S at 3.64 Å]. Sn2 has 6 Co at 2.67 Å and 2 S at 2.84 Å. S has 3 Co at 2.14 Å and 4 Sn (1 at 2.84 and 3 at 3.16 Å). The shortest Sn–Sn distance is 3.76 Å.", "Formation energy: −0.321 eV per atom, from ferromagnetic fcc Co (space group Fm-3m; r²SCAN+D4 puts this form 26 meV per atom lower than hcp Co), grey Sn (space group Fd-3m) and orthorhombic S₈ (space group Fddd).", "Magnetism: ferromagnetic, with a net moment of 1.00 μB per formula unit (μ₀M = 0.109 T). The moments within atomic spheres, whose radii are about 0.4 of each atom's shortest bond and so grow with it, are Co 0.43 μB.", "This is the lowest state found from nine collinear starts. On the structure relaxed from parallel spins, rougher runs with fewer k-points give the states these energies in meV per Co, by the share of Co–Co pairs that are opposed: parallel, 0; none at 2.67 Å, all at 4.59 Å, none at 4.62 Å and all at 5.31 Å (0.6 μB on Co), +5.4; none at 2.67 Å, none at 4.59 Å, all at 4.62 Å and 1/3 at 5.31 Å (0.6 μB on only 2/3 of the Co), +24; 1/3 at 2.67 Å, 2/3 at 4.59 Å, 2/3 at 4.62 Å and 2/3 at 5.31 Å, +34. With each relaxed and with the full k-points, the best other state lies 5.0 meV per Co higher. The list leaves out further states, from +41 up.", "Band gap (r²SCAN+D4): none, as the valence and conduction bands overlap, by at least 0.12 eV. The density of states at the Fermi level, averaged over about 0.1 eV, is 0.25 per eV per atom. Its spin polarisation is 100%, in favour of the majority spin. It is a half-metal: the minority spin has a gap of 0.68 eV, with the Fermi level 0.24 eV above the gap's lower edge."]}, "run_times": {"this_calculation": ["r²SCAN+D4 single point, 7 runs: from 7 s (7 atoms, 7×7×7 k-mesh, light settings) to 28 s (7 atoms, 1,024 k-points, spin-polarised) on 4 vCPUs (Intel Xeon), summing to 1.7 min.", "r²SCAN+D4 single point, 5 runs (14 atoms, spin-polarised): from 8 s (512 k-points) to 50 s (216 k-points, light settings) on 16 vCPUs, summing to 3.1 min.", "r²SCAN+D4 relaxation, 2 runs (spin-polarised): 8 s (14 atoms, 196 k-points, 6 steps) and 23 s (7 atoms, 7×7×7 k-mesh, 5 steps) on 16 vCPUs.", "r²SCAN+D4 single point (7 atoms, 7×7×7 k-mesh, spin-polarised, light settings): 99 s on 4 vCPUs (Intel Xeon).", "r²SCAN+D4 single point (14 atoms, 200 k-points, spin-polarised, light settings): 24 s on 16 vCPUs (Intel Xeon).", "r²SCAN+D4 single point with band energies, 6 runs (7 atoms, 1,024 k-points, spin-polarised): from 17 s (bands at 52 k-points) to 47 s (bands at 209 k-points) on 16 vCPUs, summing to 2.5 min.", "Together these used 2.0 vCPU-hours."]}}